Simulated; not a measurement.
{"formula": "V4Ru5Pd", "space_group": "P4/mmm", "property": "Mössbauer parameters", "of": {"nucleus": "99Ru"}, "method": {"name": "r²SCAN", "program": "dft", "known_error": "In our tests its isomer shifts missed 11 measured ones by 0.06 mm/s on average, of a range of 1.9."}, "notes": ["The parameters are for atoms at rest. Velocities are for the γ ray of 89.4 keV. The coupling is eQVzz, for the excited level's tabulated quadrupole moment Q of +231 mb (Stone, IAEA, INDC(NDS)-0833, 2021). A site's number counts its element's sites in the structure's order.", "The hyperfine field rests on the calculated magnetic order, leaves out its orbital and dipolar parts, which can be as large, and isn't given as a value. In our tests on two oxides, with parallel spins, it was 0.9 and 2.9 times the measured one.", "The isomer shift is against Ru metal, from the density at the nucleus by a straight line that is fitted to the measured shifts of 11 sites. Four of those are complex ions, which we calculated in salts of our own choice. We haven't compared this nucleus's calculated couplings with measured ones.", "The gradients are those of the magnetic state, whose order, uneven filling of the orbitals or slight distortion can give a site a gradient or an asymmetry that the structure's symmetry forbids."], "caution": "The crystal's structure or ground state is in some doubt; see the notes after the results.", "structure": {"cell": {"a": 2.989, "c": 15.305}, "sites": [["V", "2g", 0, 0, 0.0993], ["V", "2g", 0, 0, 0.2997], ["Ru", "1c", 0.5, 0.5, 0], ["Ru", "2h", 0.5, 0.5, 0.1946], ["Ru", "2h", 0.5, 0.5, 0.3792], ["Pd", "1b", 0, 0, 0.5]], "relaxed_in": "r²SCAN", "starting_structure": "a calculated one from the Alexandria database"}, "values": {"sites": {"Ru1": {"isomer_shift_mm_per_s": 0.06, "quadrupole_coupling_mm_per_s": 0.03, "Vzz_1e21_V_per_m2": 0.43, "asymmetry": 0, "Vzz_axis": "along c", "contact_hyperfine_field_T": null}, "Ru2": {"isomer_shift_mm_per_s": 0.07, "quadrupole_coupling_mm_per_s": -0.06, "Vzz_1e21_V_per_m2": -0.75, "asymmetry": 0, "Vzz_axis": "along c (towards a neighbouring Ru)", "contact_hyperfine_field_T": null}, "Ru3": {"isomer_shift_mm_per_s": -0.04, "quadrupole_coupling_mm_per_s": -0.19, "Vzz_1e21_V_per_m2": -2.47, "asymmetry": 0, "Vzz_axis": "along c", "contact_hyperfine_field_T": null}}, "mean_isomer_shift_mm_per_s": 0.03}, "ground_state": {"method": "r²SCAN", "program": "dft", "energy_above_hull_meV_per_atom": 67, "magnetic_order": "ferromagnetic", "kind_of_order_is_decided_in_this_method": false}, "notes_on_the_results": {"notes": ["At Ru1 the calculation gives a contact hyperfine field of −4.9 T, counted as positive along the crystal's net spin moment.", "At Ru2 the calculation gives a contact hyperfine field of −1.0 T, counted as positive along the crystal's net spin moment.", "At Ru3 the calculation gives a contact hyperfine field of +1.0 T, counted as positive along the crystal's net spin moment.", "By Löwdin's projections, Ru1's d orbitals hold 7.35 electrons, and dxy + dx²−y² − (dxz + dyz)/2 − dz² is +0.01, with z along the axis of Vzz; Ru2's d orbitals hold 7.34 electrons, and dxy + dx²−y² − (dxz + dyz)/2 − dz² is +0.02, with z along the axis of Vzz; Ru3's d orbitals hold 7.31 electrons, and dxy + dx²−y² − (dxz + dyz)/2 − dz² is +0.01, with z along the axis of Vzz. These counts move charge from anions to cations, so they compare only between sites with like neighbours, and to about 0.03 electron. A positive imbalance makes Vzz more positive, but uneven p orbitals, which aren't counted, often outweigh it.", "The remaining notes are on the crystal's structure and ground state.", "The magnetic order is undecided, since the lowest states are too close to rank with confidence. DFT often gives a metal weak moments that the real one lacks, so this one's may not be real."]}, "run_times": {"this_property": ["r²SCAN single point with electric field gradients, 2 runs (10 atoms, spin-polarised): 49 s (1,350 k-points) and 50 s (2,888 k-points) on 16 vCPUs.", "r²SCAN single point (10 atoms, 676 k-points, spin-polarised): 23 s on 16 vCPUs (AMD EPYC).", "Together these used 33 vCPU-minutes."]}}